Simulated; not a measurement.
{"formula": "NaEuCu2F8", "space_group": "I422", "property": "Bader charges", "method": {"name": "r²SCAN+U (U = 3 eV on Cu), with Bader's analysis of the density", "program": "our DFT code", "known_error": "In our tests on over 100 crystals, our DFT code's and VASP's mean charges of an element differed by 0.01 e in the median, and by about 0.3 e at most, in perchlorates, where our DFT code's match a calculation with all the electrons."}, "notes": ["A Bader charge is not an oxidation state: in a salt it's usually smaller, and in an alloy it also counts how the atoms share the space.", "Our own script averages the atoms' charges, and gives any maximum of the density on a bond between two like atoms of a non-metal or metalloid to those atoms.", "The remaining notes are on the crystal's structure and ground state.", "r²SCAN puts Eu's filled 4f levels too high, which narrows the gap of a compound of divalent Eu or closes it, and its volume can be 5% too small. It also binds trivalent Eu too weakly, by about 0.6 eV for each Eu atom beyond its usual error, in our test against measurement.", "Beside the open 4f shell of trivalent Ce, Eu or Yb, the gap in r²SCAN+U usually opens at the 4f levels, and was 4 to 8 times too narrow in our tests on five oxides.", "r²SCAN+U can choose the wrong magnetic order, or give one to a crystal that really has none."], "caution": "The crystal's structure or ground state is in some doubt; see the notes after the results.", "structure": {"cell": {"a": 5.384, "c": 10.38}, "sites": [["Na", "2a", 0, 0, 0], ["Eu", "2b", 0, 0, 0.5], ["Cu", "4d", 0, 0.5, 0.25], ["F", "16k", 0.1744, 0.314, 0.6237]], "relaxed_in": "r²SCAN+U (U = 3 eV on Cu)", "starting_structure": "a calculated one from the Materials Project"}, "values": {"mean_charges_e": {"Na": 0.91, "Eu": 2.33, "Cu": 1.43, "F": -0.76}, "mean_basin_volumes_Å3": {"Na": 8.0, "Eu": 14.1, "Cu": 10.1, "F": 13.5}}, "ground_state": {"method": "r²SCAN+U", "program": "our DFT code", "energy_above_hull_meV_per_atom": 0, "magnetic_order": "ferromagnetic"}, "notes_on_the_results": {"notes": ["The remaining notes are on the crystal's structure and ground state.", "Its Eu has a moment of about 6 μB, which marks it as trivalent, or nearly so. The real trivalent ion has no moment in its ground state, since its orbital moment, which is left out here, cancels its spin. r²SCAN+U also puts its one empty majority-spin 4f level at or just above the Fermi level, which closes any real gap or makes it far too narrow."]}, "run_times": {"this_property": ["Our DFT code, r²SCAN+U single point with Bader charges (12 atoms, 8×8×8 k-mesh, spin-polarised): 63 s on 16 vCPUs (Intel Xeon)."]}}